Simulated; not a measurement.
{"formula": "Ca2NiCoN2", "space_group": "Pmmm", "property": "a calculation that gave no result", "of": {"calculation": "the dielectric response"}, "method": {"name": "the dielectric response, for the crystal as relaxed in r²SCAN", "program": "dft"}, "notes": ["Perturbation theory here doesn't take r²SCAN with spin. So this calculation moves atoms for the vibrations and the Born charges, and takes the electronic permittivity from HSE06, or failing that from PBEsol. It also repeats the whole in PBEsol, for comparison. But where the gap on the k-mesh is under 0.3 eV, it first relaxes the crystal again, with a U or in PBEsol, and in PBEsol perturbation theory gives everything.", "The remaining notes are on the crystal's structure and ground state.", "r²SCAN can choose the wrong magnetic order, or give one to a crystal that really has none."], "caution": "The crystal's structure or ground state is in some doubt; see the notes after the results.", "structure": {"cell": {"a": 3.55, "b": 3.547, "c": 7.036}, "sites": [["Ca", "2q", 0, 0, 0.2486], ["Ni", "1f", 0.5, 0.5, 0], ["Co", "1h", 0.5, 0.5, 0.5], ["N", "1b", 0.5, 0, 0], ["N", "1g", 0, 0.5, 0.5]], "relaxed_in": "r²SCAN", "starting_structure": "a calculated one from the Open Quantum Materials Database"}, "ground_state": {"method": "r²SCAN", "program": "dft", "energy_above_hull_meV_per_atom": 0, "magnetic_order": "antiferromagnetic"}, "notes_on_the_results": {"notes": ["It was stopped before it finished.", "The remaining notes are on the crystal's structure and ground state.", "In its magnetic order, a distortion shifts atoms by up to 0.01 Å, which is averaged out in the structure that is given.", "Calculated moments can open a gap as narrow as this crystal's in one that is really a metal, as r²SCAN's do in TaSe₂, though a real gap may also be wider."]}, "run_times": {"this_calculation": ["r²SCAN+U single point, 4 runs (24 atoms, spin-polarised): from 22 s (16 k-points, light settings) to 47 s (36 k-points) on 4 vCPUs (AMD EPYC), summing to 2.2 min.", "r²SCAN+U single point, 3 runs (24 atoms, spin-polarised): from 11 s (36 k-points) to 55 s (128 k-points) on 16 vCPUs (AMD EPYC), summing to 1.8 min.", "r²SCAN+U search for the lowest filling of the orbitals, 3 runs (24 atoms, spin-polarised, light settings): from 57 s to 12 min (both of those: 8 k-points) on 4 vCPUs (AMD EPYC), summing to 19 min.", "r²SCAN+U relaxation, 4 runs (24 atoms, spin-polarised): from 36 s (48 k-points, 2 steps) to 76 s (120 k-points, 2 steps) on 16 vCPUs (AMD EPYC), summing to 3.6 min.", "r²SCAN+U single point with band energies, 2 runs (24 atoms, 120 k-points, spin-polarised): 45 s (bands at 6 k-points) and 2.1 min (bands at 130 k-points) on 16 vCPUs (AMD EPYC).", "r²SCAN+U finite-difference Γ-point phonons with their ground state, unfinished (24 atoms, 120 k-points, spin-polarised): 5.0 h on 16 vCPUs (AMD EPYC).", "Together these used 84 vCPU-hours."]}}